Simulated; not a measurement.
{"formula": "Y2RuZn2", "space_group": "C2/m", "property": "electric field gradients and quadrupole couplings", "method": {"name": "r²SCAN", "program": "dft", "known_error": "In our tests on 74 crystals, 83 quadrupole couplings of various elements lay typically 10% from the measured ones, and within 25% four times in five, though small ones can be far off."}, "notes": ["The gradients are for atoms at rest. Vzz is the tensor's principal value of largest size. A coupling is the size of eQVzz/h, for the isotope's tabulated quadrupole moment Q (Stone, IAEA, INDC(NDS)-0833, 2021). A site's number counts its element's sites in the structure's order."], "caution": "Some of these results are doubtful; see the notes after them.", "structure": {"cell": {"a": 10.412, "b": 3.953, "c": 10.973, "beta": 111.62}, "sites": [["Y", "4i", 0.0037, 0, 0.3365], ["Y", "4i", 0.1973, 0, 0.1281], ["Ru", "4i", 0.3004, 0, 0.6829], ["Zn", "4i", 0.3313, 0, 0.4493], ["Zn", "4i", 0.4784, 0, 0.108]], "relaxed_in": "r²SCAN", "starting_structure": "a calculated one from the Alexandria database"}, "values": {"sites": {"Y1": {"Vzz_1e21_V_per_m2": 5.85, "asymmetry": 0.88}, "Y2": {"Vzz_1e21_V_per_m2": 4.28, "asymmetry": 0.03}, "Ru": {"Vzz_1e21_V_per_m2": -6.94, "asymmetry": 0.26, "isotope": "101Ru", "quadrupole_coupling_size_MHz": 77.2, "highest_NQR_line_MHz": 22.9}, "Zn1": {"Vzz_1e21_V_per_m2": 3.64, "asymmetry": 0.09, "Vzz_axis": "at 76° to its shortest bond (to Ru)", "isotope": "67Zn", "quadrupole_coupling_size_MHz": 10.7, "highest_NQR_line_MHz": 3.21}, "Zn2": {"Vzz_1e21_V_per_m2": -7.56, "asymmetry": 0.23, "Vzz_axis": "at 53° to its shortest bond (to Zn)", "isotope": "67Zn", "quadrupole_coupling_size_MHz": 22.3, "highest_NQR_line_MHz": 6.63}}}, "ground_state": {"method": "r²SCAN", "program": "dft", "energy_above_hull_meV_per_atom": 43, "magnetic_order": "none"}, "notes_on_the_results": {"notes": ["At Y1, Y2 and Ru, a coarser mesh of k-points may change the gradient by up to a quarter, or by 0.04 × 10²¹ V/m² where it is small.", "Where the asymmetry is near 1, Vzz's sign and axis say little."]}, "run_times": {"this_property": ["r²SCAN single point with electric field gradients, 2 runs (10 atoms): 18 s (960 k-points) and 46 s (2,100 k-points) on 16 vCPUs (AMD EPYC)."]}}